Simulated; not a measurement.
{"formula": "RbNaTe", "space_group": "P4/nmm", "property": "effective masses", "method": {"name": "r²SCAN+rVV10 without spin–orbit coupling or phonons, as the bare bands' conductivity masses, averaged over each edge's carriers at 300 K", "program": "The DFT code and BoltzTraP2 26.3.1", "known_error": "In our tests against HSE06 with spin–orbit coupling, r²SCAN's mean masses were 8% off for the electrons of 12 semiconductors and 13% off for the holes of nine, which were mostly too light."}, "notes": ["A carrier's mass is the harmonic mean over directions.", "The distance to the next band is the least at one k-point, among the states within 0.1 eV of the edge.", "Spin–orbit coupling on its heavy atoms can change the masses markedly.", "Spin–orbit coupling splits a degenerate valence top, and can make the holes' density-of-states mass lighter.", "The remaining notes are on the crystal's structure and ground state.", "The gap in r²SCAN+rVV10 is typically 20 to 30% too narrow, by our tests.", "With spin–orbit coupling a gap in r²SCAN+rVV10 is usually too narrow, so it needn't be nearer the real one than the gap without."], "structure": {"origin_choice": 2, "cell": {"a": 5.141, "c": 8.31}, "sites": [["Rb", "2c", 0.25, 0.25, 0.3447], ["Na", "2a", 0.75, 0.25, 0], ["Te", "2c", 0.25, 0.25, 0.7862]], "relaxed_in": "r²SCAN+rVV10", "starting_structure": "a calculated one, made by putting other elements into a structure from the Materials Project or the Crystallography Open Database and relaxing it with the learned potential PET-OMat"}, "values": {"electron_mass_mₑ": 0.25, "electron_masses_by_direction_mₑ": {"in the ab plane": 0.26, "along c": 0.24}, "electron_density_of_states_mass_mₑ": 0.24, "effective_density_of_conduction_states_at_300_K_per_cm3": 3e+18, "conduction_bottom_at": "Γ", "distance_to_the_next_conduction_band_eV": 0.9, "hole_mass_mₑ": 1.6, "hole_masses_by_direction_mₑ": {"in the ab plane": 1.1, "along c": 23}, "hole_density_of_states_mass_mₑ": 3.9, "effective_density_of_valence_states_at_300_K_per_cm3": 2e+20, "valence_top_at": "Z", "distance_to_the_next_valence_band_eV": 0.0}, "ground_state": {"method": "r²SCAN+rVV10", "program": "dft", "energy_above_hull_meV_per_atom": 0, "magnetic_order": "none"}, "notes_on_the_results": {"notes": ["Two bands meet at the valence top, to within 5 meV."]}, "run_times": {"this_property": ["r²SCAN+rVV10 single point with band energies (6 atoms, 75 k-points, bands at 39 k-points): 10 s on 4 vCPUs (Intel Xeon).", "r²SCAN+rVV10 single point with band energies, 5 runs (6 atoms, 75 k-points): from 7 s (bands at 138 k-points) to 10 s (bands at 320 k-points) on 16 vCPUs (Intel Xeon), summing to 42 s.", "BoltzTraP2, band interpolation and Boltzmann transport (6 atoms, 6 bands, 490 irreducible k-points): 13 s on 4 vCPUs (AMD EPYC).", "Together these used 13 vCPU-minutes."]}}